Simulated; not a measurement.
{"formula": "C10H12N6O", "space_group": "C2/c", "property": "effective masses", "method": {"name": "r²SCAN+rVV10 without spin–orbit coupling or phonons, as the bare bands' conductivity masses, averaged over each edge's carriers at 300 K", "program": "The DFT code and BoltzTraP2 26.3.1"}, "notes": ["A carrier's mass is the harmonic mean over directions.", "The distance to the next band is the least at one k-point, among the states within 0.1 eV of the edge.", "Values are capped at 50 mₑ. A heavier mass is only rough, and the interpolation's noise can make it far too light.", "Coordinates of k are in the reciprocal axes of the conventional cell."], "caution": "The crystal's structure or ground state is in some doubt; see the notes after the results.", "values": {"electron_mass_mₑ": 9.8, "electron_masses_by_direction_mₑ": {"along c": 3.6, "normal to the bc plane": "over 50", "along b": "over 50"}, "electron_density_of_states_mass_mₑ": 9.0, "effective_density_of_conduction_states_at_300_K_per_cm3": 6.7e+20, "conduction_bottom_at": "zone-boundary point k = (0.5, 0.5, 0)", "distance_to_the_next_conduction_band_eV": 0.33, "hole_mass_mₑ": 5.8, "hole_masses_by_direction_mₑ": {"along c": 2.0, "along b": "over 50", "normal to the bc plane": "over 50"}, "hole_density_of_states_mass_mₑ": 7.1, "effective_density_of_valence_states_at_300_K_per_cm3": 4.7e+20, "valence_top_at": "near k = (0.74, 0, 0.01)", "distance_to_the_next_valence_band_eV": 0.55}, "structure": {"cell": {"a": 11.384, "b": 16.433, "c": 6.204, "beta": 93.16}, "sites": [["C", "8f", 0.059, 0.1297, 0.0913], ["C", "8f", 0.0896, 0.2344, 0.3678], ["C", "8f", 0.1066, 0.4702, 0.7887], ["C", "8f", 0.1219, 0.3864, 0.8169], ["C", "8f", 0.2046, 0.478, 0.3113], ["H", "8f", 0.0083, 0.0945, 0.4988], ["H", "8f", 0.0441, 0.2724, 0.4797], ["H", "8f", 0.1059, 0.1688, 0.9838], ["H", "8f", 0.1198, 0.0895, 0.1808], ["H", "8f", 0.1326, 0.2716, 0.2505], ["H", "8f", 0.1525, 0.1949, 0.455], ["O", "4e", 0, 0.4145, 0.25], ["N", "4e", 0, 0.182, 0.25], ["N", "4e", 0, 0.4915, 0.25], ["N", "8f", 0.1428, 0.3179, 0.8448], ["N", "8f", 0.2114, 0.0619, 0.6682]], "relaxed_in": "r²SCAN+rVV10", "starting_structure": "a measured one from the Crystallography Open Database"}, "ground_state": {"method": "r²SCAN+rVV10", "program": "dft", "energy_above_hull_meV_per_atom": 379, "magnetic_order": "none"}, "notes_on_the_results": {"notes": ["The conduction band comes within 0.02 eV of its bottom at a point near k = (0.74, 0, 0.01) too.", "Electrons, whose edge lies at the zone-boundary point k = (0.5, 0.5, 0): 3.58 mₑ along c, 58 normal to the bc plane and 120 along b, with a harmonic mean of 9.85. Their band comes within 0.02 eV of that edge at a point near k = (0.74, 0, 0.01), where the gap counts as direct. Their density-of-states mass, with all bands and valleys, is 8.97 mₑ. At the edge's own wavevector, the next band lies 0.62 eV higher. Among the states within 0.1 eV of the edge, that vertical distance falls to about 0.33 eV.", "Holes, whose edge lies at a point near k = (0.74, 0, 0.01): 2.03 mₑ along c, 67 along b and 120 normal to the bc plane, with a harmonic mean of 5.81. Their density-of-states mass, with all bands and valleys, is 7.10 mₑ. At the edge's own wavevector, the next band lies 0.74 eV lower. Among the states within 0.1 eV of the edge, that vertical distance falls to about 0.55 eV.", "The remaining notes are on the crystal's structure and ground state.", "In our tests on crystals of molecules, so narrow a gap in r²SCAN+rVV10 was typically 25 to 40% narrower than HSE06's, which may itself be too narrow."], "on_the_method": {"known_error": "We have no test on crystals of molecules or on bands as narrow as its electrons' and holes', whose masses depend strongly on the functional, and whose real carriers often hop as small polarons."}}, "run_times": {"this_property": ["r²SCAN+rVV10 single point with band energies, 6 runs (58 atoms, 16 k-points): from 5 s (bands at 1 k-point) to 44 s (bands at 320 k-points) on 16 vCPUs (AMD EPYC), summing to 2.4 min.", "BoltzTraP2, band interpolation and Boltzmann transport (58 atoms, 4 bands, 350 irreducible k-points): 3 s on 4 vCPUs (AMD EPYC).", "Together these used 38 vCPU-minutes."]}}